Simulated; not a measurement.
{"formula": "Sc2Cu4Ga3", "space_group": "Cmce", "property": "optical response and colour of a metal", "method": {"name": "r²SCAN", "program": "dft", "known_error": "In our tests on 21 metals, its reflectance near 633 nm missed the measured one by 4 percentage points in the median, but by 19 to 28 in copper, TiN and AuAl₂, and in an earlier test by 38 in VN."}, "notes": ["The spectrum is that of independent particles, without local fields or spin–orbit coupling. The free electrons' damping isn't calculated, but taken as 0.1 eV. The transitions between bands are smeared by 0.1 eV, and their lifetimes, which would smooth peaks and dips, are left out.", "A reflectance is a flat surface's at normal incidence, and the colour is that of its mirror reflection in daylight. They and ε are means over polarisations. The film is free-standing and has that mean ε, and the sunlight is AM1.5G. The sphere is far smaller than the wavelength, and a value for a range is a mean over photon energy.", "r²SCAN puts the filled d bands of Cu too high, so any transitions from them begin too low, in a true metal by some tenths of an eV.", "The lowest plasmon is taken as the first energy at which ε₁ rises through zero with an ε₂ under 2, or under 5 if that zero is sharp. The strongest peak of energy loss can lie far higher. Over 8 eV ε₁ often grazes zero, so the plasmon can be many eV wide, and another zero could have counted. Its energy hasn't been tested against measurement."], "values": {"unscreened_plasma_energy_of_free_electrons_eV": 3.97, "least_unscreened_plasma_energy_over_polarisations_eV": 3.4, "polarisation_of_plasmon_and_onset": "along a", "lowest_plasmon_eV": 14.16, "interband_onset_eV": null, "reflectance_percent": {"450 nm": 44, "550 nm": 53, "633 nm": 63, "650 nm": 64}, "permittivity_at_633_nm": {"ε1": -8.2, "ε2": 12}, "interband_ε2": {"0.5 eV": 121, "0.75 eV": 72, "1 eV": 42, "1.25 eV": 29, "1.5 eV": 19, "2 eV": 12, "3 eV": 11, "5 eV": 9.2}, "plasmonic_quality_−ε1/ε2_at_633_nm": 0.67, "colour_CIELAB": {"L*": 79, "a*": 4, "b*": 11, "C*": 11}, "sunlight_absorbed_by_an_opaque_piece_percent": 34, "daylight_through_a_10_nm_film_percent": 36, "width_of_hyperbolic_range_eV": 0.0, "absorption_of_a_small_sphere_in_water_um2_per_um3": {"400 to 700 nm": 22, "700 to 1350 nm": 4.2}, "mean_interband_ε2_from_800_to_2500_nm": 50}, "structure": {"cell": {"a": 5.255, "b": 14.772, "c": 7.031}, "sites": [["Sc", "8f", 0, 0.0988, 0.3956], ["Cu", "8e", 0.25, 0.4281, 0.25], ["Cu", "8f", 0, 0.168, 0.0096], ["Ga", "4a", 0, 0, 0], ["Ga", "8e", 0.25, 0.2592, 0.25]], "relaxed_in": "r²SCAN", "starting_structure": "a calculated one from the Alexandria database"}, "ground_state": {"method": "r²SCAN", "program": "dft", "energy_above_hull_meV_per_atom": 67, "magnetic_order": "none"}, "notes_on_the_results": {"notes": ["The free electrons' plasma energy is 3.97 eV (4.6 along a, 3.4 along b and 3.8 along c). The plasmon is given for light polarised along a, where the crystal conducts best. With the transitions between bands, the lowest plasmon lies at 14.16 eV, where that polarisation's ε₁ rises through zero and ε₂, with the free electrons' part, is 0.66.", "For light polarised along a, the ε₂ of the transitions between bands is already over 1 at 0.3 eV, the lowest energy that is looked at, so no onset is given. A clear window, in which it stays under 1 just above the plasmon, is looked for only where the plasmon lies under 5 eV.", "At 633 nm, by axis, ε is −8.3 + 14i along a, −5.4 + 12i along b and −11 + 11i along c. Depending on the polarisation, it reflects 63% along a, 57% along b and 69% along c, a contrast of 13 points by the unrounded values.", "The absorption of a small sphere of it in water has no strong, clear peak between 0.5 and 5 eV, but rises to 58 μm² per μm³ by 5 eV. The sphere's plasmon needs ε₁ near −3.5 and a small ε₂.", "From 2.44 eV to 3.74 eV, ε₁ is negative for one polarisation and positive for another. But to count as hyperbolic it has to be larger in size than ε₂ in both, and no such range is 0.05 eV wide. Within that stretch it comes nearest at 2.99 eV, where ε is −2.2 + 12i along a, 2.5 + 13i along b and 0.19 + 10i along c."]}, "run_times": {"this_property": ["r²SCAN single point with independent-particle optics (18 atoms, 216 k-points, 108-point k-mesh for the optics, 243 bands, k·p interpolation between the k-points): 39 s on 16 vCPUs (AMD EPYC)."]}}